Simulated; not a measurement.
{"formula": "Gd5Y3O12", "space_group": "I2_12_12_1", "property": "refractive index and optical absorption", "method": {"name": "r²SCAN by independent particles, moved to HSE06's gap, without excitons, local fields, phonons or spin–orbit coupling", "program": "dft", "known_error": "We have no test on magnets, and in our tests on 54 other crystals with direct gaps over 1.2 eV, it missed the refractive index measured below the gap by 3% on average."}, "notes": ["In a magnet one shift for all transitions is crude, and those within an ion's own shell, which colour many such crystals, are missing. r²SCAN misplaces the f levels of Gd, so the transitions from or to them are unreliable.", "The remaining notes are on the crystal's structure and ground state.", "The gap in r²SCAN is typically 20 to 30% too narrow, by our tests.", "r²SCAN can choose the wrong magnetic order, or give one to a crystal that really has none."], "caution": "The crystal's structure or ground state is in some doubt; see the notes after the results.", "values": {"refractive_index_at_long_wavelengths": 1.93, "electronic_permittivity": 3.73, "refractive_index_at_589_nm": 1.96, "birefringence_at_long_wavelengths": 0.0, "birefringence_at_589_nm": 0.0, "abbe_number": 42, "onset_of_direct_absorption_at_1_per_μm_eV": 5.38, "onset_above_band_gap_eV": 0.08, "onset_of_direct_absorption_at_10_per_μm_eV": 6.12, "direct_absorption_at_589_nm_per_μm": 0, "efficiency_of_an_ideal_solar_cell_0.5_μm_thick_by_direct_absorption_percent": 0.0}, "structure": {"cell": {"a": 10.723, "b": 10.728, "c": 10.736}, "sites": [["Gd", "4a", 0.0322, 0, 0.25], ["Gd", "4b", 0.25, 0.4686, 0], ["Gd", "4b", 0.25, 0.9676, 0], ["Gd", "4c", 0, 0.25, 0.0316], ["Gd", "4c", 0, 0.25, 0.5331], ["Y", "4a", 0.5329, 0, 0.25], ["Y", "8d", 0.2488, 0.2498, 0.7507], ["O", "8d", 0.1088, 0.3497, 0.8779], ["O", "8d", 0.1113, 0.1528, 0.3788], ["O", "8d", 0.1195, 0.1092, 0.6536], ["O", "8d", 0.1216, 0.3893, 0.1522], ["O", "8d", 0.1518, 0.3792, 0.6122], ["O", "8d", 0.1525, 0.1214, 0.1103]], "relaxed_in": "r²SCAN", "starting_structure": "a calculated one from the Materials Project"}, "ground_state": {"method": "r²SCAN", "program": "dft", "energy_above_hull_meV_per_atom": 0, "magnetic_order": "ferrimagnetic", "kind_of_order_is_decided_in_this_method": false}, "notes_on_the_results": {"notes": ["Every transition is moved up by 1.14 eV, which makes the least direct gap 5.33 eV, as in HSE06. The band gap in HSE06 is 5.30 eV, and without a phonon or the flip of a spin nothing is absorbed between the two.", "The transition across r²SCAN's least direct gap, at Γ, is allowed: its Kane energy 2|p|²/m is 2.73 eV, as a mean over polarisations (1.7 along a, 3.2 along b and 3.3 along c). That is summed over the 5 transitions within about 0.03 eV of the lowest.", "The polarisations' onsets lie close together: their spread, from where one reaches 1 per μm to where all do, is 0.02 eV.", "Up to 12 eV, the mean ε₂, smoothed, has peaks of 4.5 at 8.4 eV and 5.4 at 11.2 eV.", "The onsets share the error of HSE06's gap. In our tests on crystals other than halides to which it gave 4 to 6 eV, HSE06 missed 14 measured band gaps by 0.4 eV on average, nearly always too narrow, and 28 edges of absorption by as much, either way.", "The remaining notes are on the crystal's structure and ground state.", "The magnetic order is undecided, since the lowest states are too close to rank with confidence."]}, "run_times": {"this_property": ["HSE06 single point with band energies (40 atoms, 2×2×2 k-mesh, bands at 4 k-points, spin-polarised): 1.9 min on 32 vCPUs (AMD EPYC).", "r²SCAN single point with independent-particle optics, 2 runs (40 atoms, 72 k-points, spin-polarised): 4.6 min (1 k-point for the optics, 222 empty bands) and 27 min (278 empty bands) on 16 vCPUs (AMD EPYC).", "Together these used 9.5 vCPU-hours."]}}